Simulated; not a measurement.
{"formula": "C15H11BrN2O", "space_group": "P-1", "property": "Bader charges", "method": {"name": "r²SCAN+rVV10, with Bader's analysis of the density", "program": "our DFT code", "known_error": "In our tests on over 100 crystals, our DFT code's and VASP's mean charges of an element differed by 0.01 e in the median, and by about 0.3 e at most, in perchlorates, where our DFT code's match a calculation with all the electrons."}, "notes": ["Sites are numbered by element in the order of the structure's list, and are given only where an element's atoms differ by 0.05 e or more.", "A Bader charge is not an oxidation state: in a salt it's usually smaller, and in an alloy it also counts how the atoms share the space.", "Our own script averages the atoms' charges, and gives any maximum of the density on a bond between two like atoms of a non-metal or metalloid to those atoms.", "The remaining notes are on the crystal's structure and ground state.", "In a crystal of molecules, the gap in r²SCAN+rVV10 was typically 35 to 45% narrower than by G₀W₀ in our tests."], "values": {"mean_charges_e": {"C": 0.19, "H": 0.11, "O": -1.25, "N": -1.32, "Br": -0.08}, "charges_of_unlike_sites_e": {"C1": -0.02, "C2": 1.43, "C3": -0.03, "C4": -0.03, "C5": -0.04, "C6": -0.02, "C7": 0.47, "C8": -0.02, "C9": 0.0, "C10": 1.19, "C11": 0.01, "C12": -0.02, "C13": -0.11, "C14": 0.02, "C15": -0.03, "H1": 0.04, "H2": 0.06, "H3": 0.06, "H4": 0.53, "H5": 0.03, "H6": 0.08, "H7": 0.03, "H8": 0.1, "H9": 0.1, "H10": 0.06, "H11": 0.08, "N1": -1.35, "N2": -1.28}, "mean_basin_volumes_Å3": {"C": 10.0, "H": 6.0, "O": 18.0, "N": 14.9, "Br": 34.1}}, "structure": {"cell": {"a": 7.925, "b": 8.29, "c": 9.816, "alpha": 89.22, "beta": 85.55, "gamma": 77.98}, "sites": [["C", "2i", 0.0348, 0.1984, 0.4766], ["C", "2i", 0.0337, 0.5836, 0.1875], ["C", "2i", 0.0653, 0.2485, 0.6041], ["C", "2i", 0.0607, 0.6344, 0.3231], ["C", "2i", 0.1213, 0.7336, 0.5802], ["C", "2i", 0.1376, 0.0346, 0.1328], ["C", "2i", 0.2183, 0.5649, 0.3796], ["C", "2i", 0.2465, 0.6168, 0.5102], ["C", "2i", 0.2809, 0.9238, 0.0498], ["C", "2i", 0.3163, 0.4044, 0.1902], ["C", "2i", 0.3138, 0.9552, 0.9116], ["C", "2i", 0.3881, 0.7905, 0.1091], ["C", "2i", 0.4458, 0.8524, 0.8342], ["C", "2i", 0.4497, 0.2854, 0.1093], ["C", "2i", 0.4798, 0.311, 0.9688], ["H", "2i", 0.0535, 0.1183, 0.0682], ["H", "2i", 0.1313, 0.1058, 0.4214], ["H", "2i", 0.1448, 0.7738, 0.6805], ["H", "2i", 0.1462, 0.4223, 0.034], ["H", "2i", 0.0599, 0.9631, 0.1957], ["H", "2i", 0.1859, 0.1991, 0.6491], ["H", "2i", 0.1908, 0.109, 0.2028], ["H", "2i", 0.2388, 0.0638, 0.8656], ["H", "2i", 0.3676, 0.5656, 0.5541], ["H", "2i", 0.3687, 0.7666, 0.2174], ["H", "2i", 0.3996, 0.4144, 0.9204], ["O", "2i", 0.0963, 0.3604, 0.8747], ["N", "2i", 0.1659, 0.4649, 0.129], ["N", "2i", 0.3461, 0.4512, 0.31], ["Br", "2i", 0.4886, 0.9186, 0.651]], "relaxed_in": "r²SCAN+rVV10", "starting_structure": "a measured one from the Crystallography Open Database"}, "ground_state": {"method": "r²SCAN+rVV10", "program": "our DFT code", "energy_above_hull_meV_per_atom": 223, "magnetic_order": "none"}, "notes_on_the_results": {"notes": ["The basins leave out 5% of the cell, where the density is under 0.001 electrons per bohr³.", "The remaining notes are on the crystal's structure and ground state.", "Its volume ends 7% smaller than in the measured structure from which it began. The calculation leaves out thermal and zero-point expansion."]}, "run_times": {"this_property": ["Our DFT code, r²SCAN+rVV10 single point with Bader charges (60 atoms, 72 k-points): 38 s on 16 vCPUs (AMD EPYC)."]}}